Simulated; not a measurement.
{"formula": "SrPt(PO4)2", "space_group": "C2/c", "property": "band gap", "method": {"name": "HSE06, without phonons or spin–orbit coupling, but for the values that name the coupling", "program": "dft", "known_error": "We have no test on such crystals, and in our tests on nine compounds of Pd, Pt or Ir without moments, none an oxide, fluoride or chloride, HSE06 missed the measured gap by 0.3 eV on average, either way."}, "notes": ["If this gap lies between the filled and the empty d levels of Pt, excitations within that shell can absorb light far below it.", "The change that spin–orbit coupling makes to the gap is from HSE06 made self-consistent with it.", "Coordinates of k are in the reciprocal axes of the conventional cell."], "values": {"band_gap_eV": 3.45, "gap_type": "indirect", "valence_top_at": "Γ", "conduction_bottom_at": "zone-boundary point k = (0.5, 0.5, −0.5)", "least_direct_gap_eV": 3.77, "least_direct_gap_at": "Γ", "band_gap_with_spin_orbit_eV": 3.55, "least_direct_gap_with_spin_orbit_eV": 3.8}, "structure": {"cell": {"a": 16.495, "b": 5.166, "c": 7.994, "beta": 115.53}, "sites": [["Sr", "4e", 0, 0.6855, 0.25], ["Pt", "4c", 0.25, 0.25, 0], ["P", "8f", 0.1463, 0.2407, 0.2633], ["O", "8f", 0.0545, 0.2783, 0.1058], ["O", "8f", 0.1429, 0.0224, 0.8594], ["O", "8f", 0.1594, 0.4621, 0.4072], ["O", "8f", 0.2289, 0.2368, 0.2246]], "relaxed_in": "r²SCAN", "starting_structure": "a guess, made by putting other elements into another crystal's structure, and relaxing or resizing it with learned potentials"}, "ground_state": {"method": "r²SCAN", "program": "dft", "energy_above_hull_meV_per_atom": 0, "band_gap_eV": 2.09, "band_gap_with_spin_orbit_eV": 2.16, "magnetic_order": "none"}, "run_times": {"this_property": ["HSE06 single point with band energies (24 atoms, 36 k-points, bands at 3 k-points): 33 s on 16 vCPUs (AMD EPYC).", "HSE06 single point (24 atoms, 16 k-points): 18 s on 16 vCPUs (AMD EPYC).", "HSE06+SOC single point (24 atoms, 16 k-points): 1.8 min on 16 vCPUs (AMD EPYC).", "Together these used 42 vCPU-minutes."]}}